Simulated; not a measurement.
{"formula": "MnFeB2", "space_group": "Amm2", "property": "Raman spectrum", "method": {"name": "harmonic modes at Γ, from force constants by displacements in r²SCAN", "program": "The DFT code, with our own scripts for the modes and their symmetries", "known_error": "In our tests on 8 metals, half of 23 measured Raman lines were met within 2.1%, but three were 13 to 15% off."}, "notes": ["Only a few kinds of bond are examined in naming a mode's motion, so it may also stretch others.", "The lines' areas aren't calculated.", "Scattering by magnons is left out.", "The k-points can move a metal's low modes far: in our tests a denser mesh raised one by half in one metal, and made a large imaginary one real in another.", "The remaining notes are on the crystal's structure and ground state.", "r²SCAN can give a metal moments that are too large, or that the real one lacks, and can choose the wrong order."], "caution": "Some of these results are doubtful; see the notes after them.", "values": {"lines_allowed_by_symmetry": 9, "strongest_line_cm-1": null, "strongest_line_percent_of_area": null, "strongest_line_efficiency_1e-9_per_cm_per_sr": null, "total_efficiency_1e-9_per_cm_per_sr": null, "lines": [{"frequency_cm-1": 234, "symmetry": "B1", "kinetic_energy_and_motion": "Fe 52%, Mn 47%"}, {"frequency_cm-1": 280, "symmetry": "B2", "kinetic_energy_and_motion": "Fe 51%, Mn 48%"}, {"frequency_cm-1": 328, "symmetry": "A1", "kinetic_energy_and_motion": "Fe 50%, Mn 49%"}, {"frequency_cm-1": 481, "symmetry": "B1", "kinetic_energy_and_motion": "B 83%"}, {"frequency_cm-1": 533, "symmetry": "A1", "kinetic_energy_and_motion": "B 84%"}, {"frequency_cm-1": 540, "symmetry": "B2", "kinetic_energy_and_motion": "B 94%"}, {"frequency_cm-1": 547, "symmetry": "B2", "kinetic_energy_and_motion": "B 88%"}, {"frequency_cm-1": 672, "symmetry": "A1", "kinetic_energy_and_motion": "B 98%; stretches B–B"}, {"frequency_cm-1": 792, "symmetry": "B1", "kinetic_energy_and_motion": "B 99%; stretches B–B"}], "optical_modes_by_where_symmetry_allows_them": {"Raman and infrared": "3A1 + 3B1 + 3B2"}}, "structure": {"cell": {"a": 2.928, "b": 2.962, "c": 7.656}, "sites": [["Mn", "2a", 0, 0, 0], ["Fe", "2b", 0.5, 0, 0.295], ["B", "2a", 0, 0, 0.7144], ["B", "2b", 0.5, 0, 0.5823]], "relaxed_in": "r²SCAN", "starting_structure": "a calculated one, made by putting other elements into a structure from the Materials Project or the Crystallography Open Database and relaxing it with the learned potential PET-OMat"}, "ground_state": {"method": "r²SCAN", "program": "dft", "energy_above_hull_meV_per_atom": 0, "magnetic_order": "ferromagnetic"}, "notes_on_the_results": {"notes": ["In r²SCAN the crystal has no gap, so any laser would be in resonance.", "A separate calculation of its harmonic spectrum, by frozen waves, found no imaginary mode at its own wavevectors."]}, "run_times": {"this_property": ["r²SCAN finite-difference Γ-point phonons with their ground state (4 atoms, 6,318 k-points, spin-polarised): 7.4 min on 16 vCPUs (AMD EPYC)."]}}